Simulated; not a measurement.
{"formula": "MgMn4O8", "space_group": "P-1", "property": "magnetic ground state among collinear orders", "method": {"name": "r²SCAN+U (U = 1.7 eV on Mn)", "program": "dft", "known_error": "On oxides and halides with a U in our tests, it told rightly whether a magnet has a net moment or is an antiferromagnet in 158 of 184, missed measured ordered moments by 0.3 μB on average, and gave an order to 10 of 11 that really have none. Its competing phases and elements may have used any of our builds. Put on one zero, their energies agreed within 0.13 meV per atom in nine of ten, but about one magnetic run in fifty ended in another state."}, "notes": ["The moments are spins alone, and a site's is that within a sphere whose radius is about 0.4 of its atom's shortest bond.", "A label such as Mn1 counts that element's sites, in the structure's order.", "In our tests on oxides, the gap in r²SCAN with a U missed measured ones by 0.5 eV on average, and was about as often too wide as too narrow."], "caution": "Some of these results are doubtful; see the notes after them.", "values": {"magnetic_order": "antiferromagnetic", "kind_of_order_is_decided_in_this_method": true, "net_moment_μB_per_formula_unit": 0.0, "site_moments_μB": {"Mn1": [3.3, -3.3], "Mn2": [2.59, -2.59], "O1": [0.05, -0.05], "O3": [0.07, -0.07]}, "list_of_orders": [{"order": "the ground state's order (spins opposed in all of the Mn1–Mn2 pairs at 2.85 Å, all at 2.87 Å, all of the Mn1–Mn1 pairs at 2.96 Å, all of the Mn1–Mn2 pairs at 4.91 Å and none at 4.93 Å)", "energy_meV_per_magnetic_atom": -21}, {"order": "spins opposed in all of the Mn1–Mn2 pairs at 2.85 Å, all at 2.87 Å, all of the Mn1–Mn1 pairs at 2.96 Å, none of the Mn1–Mn2 pairs at 4.91 Å and none at 4.93 Å", "energy_meV_per_magnetic_atom": -20}, {"order": "spins opposed in all of the Mn1–Mn2 pairs at 2.85 Å, none at 2.87 Å, half of the Mn1–Mn1 pairs at 2.96 Å, all of the Mn1–Mn2 pairs at 4.91 Å and all at 4.93 Å", "energy_meV_per_magnetic_atom": -18.0}, {"order": "parallel spins", "energy_meV_per_magnetic_atom": 0}]}, "structure": {"cell": {"a": 5.192, "b": 5.695, "c": 5.841, "alpha": 62.68, "beta": 89.77, "gamma": 72.24}, "sites": [["Mg", "1a", 0, 0, 0], ["Mn", "2i", 0.4594, 0.5152, 0.7424], ["Mn", "2i", 0.4973, 0.0014, 0.7452], ["O", "2i", 0.2804, 0.7692, 0.862], ["O", "2i", 0.2852, 0.2192, 0.9035], ["O", "2i", 0.2946, 0.7578, 0.3354], ["O", "2i", 0.3175, 0.2318, 0.3935]], "relaxed_in": "r²SCAN+U (U = 1.7 eV on Mn)", "starting_structure": "a calculated one from the Materials Project"}, "ground_state": {"method": "r²SCAN+U", "program": "dft", "energy_above_hull_meV_per_atom": 53}, "notes_on_the_results": {"notes": ["By their coarse meshes of k-points, the list's energies can be several meV off.", "Spins are opposed in all of the Mn1–Mn2 pairs at 2.84 Å and in all at 2.86 Å. The spins form alternating (011) layers, 2.5 Å apart.", "This is the lowest state found from 34 collinear starts. The list's distances and energies, per Mn, are from rougher runs with fewer k-points, on the structure relaxed from parallel spins. With the two compared states relaxed and with the full k-points, this state lies 22 meV per Mn below parallel spins. The list leaves out further states, from −17.7 up.", "The electrons with a U may settle in several states, and this is the lowest that a search found in this cell."]}}